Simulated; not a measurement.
{"formula": "CuP4O11", "space_group": "P-1", "property": "effective masses", "method": {"name": "r²SCAN without spin–orbit coupling or phonons, as the bare bands' conductivity masses, averaged over each edge's carriers at 300 K", "program": "The DFT code and BoltzTraP2 26.3.1", "known_error": "We have no test on magnets or on bands as narrow as its electrons' and holes', whose masses depend strongly on the functional, and whose real carriers often hop as small polarons."}, "notes": ["A carrier's mass is the harmonic mean over directions.", "The distance to the next band is the least at one k-point, among the states within 0.1 eV of the edge.", "A density-of-states mass is that of one band with both spins which would hold as many carriers.", "The moments are held in their order, which a real crystal may have lost at 300 K. Another order, even of nearly the same energy, can halve or double a heavy mass.", "Values are capped at 50 mₑ. A heavier mass is only rough, and the interpolation's noise can make it far too light.", "Coordinates of k are in the reciprocal axes of the conventional cell.", "The remaining notes are on the crystal's structure and ground state.", "r²SCAN can choose the wrong magnetic order, or give one to a crystal that really has none."], "caution": "Some of these results are doubtful; see the notes after them.", "values": {"electron_mass_mₑ": "over 50", "electron_masses_by_direction_mₑ": {"at 2° from [01−1]": "over 50", "at 9° from [1−1−1]": "over 50", "at 12° from [110]": "over 50"}, "electron_density_of_states_mass_mₑ": 14, "effective_density_of_conduction_states_at_300_K_per_cm3": 1.4e+21, "conduction_bottom_at": "zone-boundary point k = (0.5, 0, 0.5)", "distance_to_the_next_conduction_band_of_its_spin_eV": 0.0, "distance_to_the_conduction_bottom_of_the_other_spin_eV": 3.16, "hole_mass_mₑ": "over 50", "hole_masses_by_direction_mₑ": {"at 3° from b": 21, "at 6° from the normal to the bc plane": "over 50", "at 15° from the normal to the ab plane": "over 50"}, "hole_density_of_states_mass_mₑ": 12, "effective_density_of_valence_states_at_300_K_per_cm3": 1e+21, "valence_top_at": "zone-boundary point k = (0.5, 0.5, 0.5)", "distance_to_the_next_valence_band_of_its_spin_eV": 0.0, "distance_to_the_valence_top_of_the_other_spin_eV": 0.72}, "structure": {"cell": {"a": 9.212, "b": 9.274, "c": 10.53, "alpha": 69.52, "beta": 70.53, "gamma": 89.46}, "sites": [["Cu", "2i", 0.227, 0.2733, 0.4994], ["Cu", "2i", 0.2551, 0.7734, 0.9842], ["P", "2i", 0.0924, 0.2385, 0.0953], ["P", "2i", 0.0937, 0.4528, 0.2514], ["P", "2i", 0.0944, 0.9019, 0.2367], ["P", "2i", 0.2381, 0.5845, 0.6125], ["P", "2i", 0.2554, 0.9195, 0.4371], ["P", "2i", 0.4103, 0.0937, 0.7143], ["P", "2i", 0.4189, 0.2364, 0.9296], ["P", "2i", 0.4503, 0.5808, 0.777], ["O", "2i", 0.0407, 0.7231, 0.9487], ["O", "2i", 0.0559, 0.198, 0.6879], ["O", "2i", 0.0731, 0.0797, 0.2224], ["O", "2i", 0.0788, 0.3522, 0.401], ["O", "2i", 0.0818, 0.5258, 0.7477], ["O", "2i", 0.1538, 0.3566, 0.1462], ["O", "2i", 0.1746, 0.0373, 0.4837], ["O", "2i", 0.1909, 0.6046, 0.1761], ["O", "2i", 0.1934, 0.9114, 0.0897], ["O", "2i", 0.1972, 0.8589, 0.3393], ["O", "2i", 0.2377, 0.24, 0.9611], ["O", "2i", 0.2549, 0.5307, 0.4948], ["O", "2i", 0.2485, 0.7674, 0.5705], ["O", "2i", 0.2924, 0.9581, 0.808], ["O", "2i", 0.3355, 0.6305, 0.8848], ["O", "2i", 0.3658, 0.536, 0.681], ["O", "2i", 0.3793, 0.2203, 0.5969], ["O", "2i", 0.3992, 0.323, 0.3154], ["O", "2i", 0.433, 0.9722, 0.3543], ["O", "2i", 0.4642, 0.1543, 0.0534], ["O", "2i", 0.4708, 0.1743, 0.8036], ["O", "2i", 0.4884, 0.4109, 0.8576]], "relaxed_in": "r²SCAN", "starting_structure": "a measured one from the Crystallography Open Database"}, "ground_state": {"method": "r²SCAN", "program": "dft", "energy_above_hull_meV_per_atom": 0, "magnetic_order": "ferromagnetic", "kind_of_order_is_decided_in_this_method": false}, "notes_on_the_results": {"notes": ["The conduction band comes within 0.02 eV of its bottom at the zone-boundary point k = (0.5, −0.5, 0) too.", "Electrons, whose edge lies at the zone-boundary point k = (0.5, 0, 0.5): 58 mₑ at 2° from [01−1], 800 at 9° from [1−1−1] and 2300 at 12° from [110], with a harmonic mean of 160. Their band comes within 0.02 eV of that edge at the zone-boundary point k = (0.5, −0.5, 0), where the gap counts as direct. Their density-of-states mass, that of one band with both spins which would hold as many carriers as all their valleys do, is 14.5 mₑ. At the edge's own wavevector, the next band of its spin lies 0.03 eV higher. Among the states within 0.1 eV of the edge, that vertical distance falls to zero. The other spin's edge lies about 3.16 eV higher.", "The valence band comes within 0.02 eV of its top at the zone-boundary point k = (0.5, −0.5, 0) too.", "Holes, whose edge lies at the zone-boundary point k = (0.5, 0.5, 0.5): 20.9 mₑ at 3° from b, 210 at 6° from the normal to the bc plane and 670 at 15° from the normal to the ab plane, with a harmonic mean of 55. Their band comes within 0.02 eV of that edge at the zone-boundary point k = (0.5, −0.5, 0), where the gap counts as direct. Their density-of-states mass, that of one band with both spins which would hold as many carriers as all their valleys do, is 12.0 mₑ. At the edge's own wavevector, the next band of its spin lies 0.02 eV lower. Among the states within 0.1 eV of the edge, that vertical distance falls to zero. The other spin's edge lies about 0.72 eV lower.", "HSE06 puts a band edge in another valley, so the masses may differ from these.", "The gap of these bands, 1.48 eV, is well under HSE06's, 4.71, but HSE06 can overstate the gaps of such compounds, so either may be the nearer.", "The remaining notes are on the crystal's structure and ground state.", "The magnetic order is undecided, since the lowest states are too close to rank with confidence.", "Without a U, the gap in r²SCAN of a compound with moments on an open d shell can be several times too narrow."]}, "run_times": {"this_property": ["r²SCAN single point with band energies, 7 runs (64 atoms, 4×4×4 k-mesh, spin-polarised): from 76 s (bands at 1 k-point) to 5.1 min (bands at 160 k-points) on 16 vCPUs (AMD EPYC), summing to 25 min.", "BoltzTraP2, band interpolation and Boltzmann transport (64 atoms, 8 bands, 42 irreducible k-points): 2 s on 4 vCPUs (AMD EPYC).", "Together these used 6.6 vCPU-hours."]}}